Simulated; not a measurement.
{"formula": "ZrPt9Ga2", "space_group": "P4/mmm", "property": "relaxed structure and formation energy", "method": {"name": "r²SCAN", "program": "our DFT code", "known_error": "On alloys and other crystals with few anions or none in our tests, it missed measured formation enthalpies by 0.05 eV per atom and volumes by 1.5% on average. Its competing phases and elements may have used any of our builds. Put on one zero, their energies agreed within 0.13 meV per atom in nine of ten, but about one magnetic run in fifty ended in another state."}, "notes": ["A learned potential took the relaxation's first steps, and DFT finished it. No distortion of lower symmetry was looked for, except any that an order of spins or orbitals brings, so the crystal may be unstable against one.", "The values with spin–orbit coupling rest on a further run, with no atom moved. All the others leave it out. In our tests on six compounds, our DFT code and VASP differed by 0.01 eV per atom on average in the coupling's effect on the formation energy.", "The hull is built from a list of measured and predicted phases of these elements, in the same method. Most of those were relaxed by a learned potential and then loosely by DFT, which in a few left the potential's cell as it was.", "In our tests the cohesive energies of 22 transition metals missed by 0.4 eV per atom on average, and a compound carries its elements' errors in proportion.", "The states at the Fermi level are averaged over about 0.1 eV.", "A label such as Pt1 counts that element's sites, in the structure's order.", "The formation energy is relative to ω-Zr (lower in r²SCAN than its usual form), fcc Pt and α-Ga.", "Our list of phases has no other structure of this formula, so none was compared."], "values": {"formation_energy_eV_per_atom": -0.693, "energy_above_hull_meV_per_atom": 4, "cohesive_energy_eV_per_atom": 5.9, "band_gap_eV": 0.0, "states_at_fermi_level_per_eV_per_atom": 0.59, "unenhanced_sommerfeld_coefficient_mJ_per_K2_per_mol_of_atoms": 1.39, "density_g_per_cm3": 17.86, "volume_Å3_per_atom": 15.39, "magnetic_order": "none", "formation_energy_with_spin_orbit_eV_per_atom": -0.662, "band_gap_with_spin_orbit_eV": 0.0, "states_at_fermi_level_with_spin_orbit_per_eV_per_atom": 0.53, "dimensions_of_bonding": 3, "is_polar": false, "nearest_neighbours_Å": {"Pt–Ga": 2.73, "Pt–Pt": 2.77, "Zr–Pt": 2.8}, "neighbours": {"Zr": "12 Pt (4 at 2.80 and 8 at 2.82 Å) [cuboctahedron]", "Pt1": "4 Zr at 2.80 Å and 8 Pt at 2.82 Å [cuboctahedron]", "Pt2": "4 Ga at 2.73 Å and 8 Pt (4 at 2.77 and 4 at 2.80 Å) [cuboctahedron]", "Pt3": "8 Pt at 2.77 Å and 4 Ga at 2.80 Å [cuboctahedron]", "Pt4": "8 Pt (2 at 2.77, 4 at 2.80 and 2 at 2.82 Å), 2 Ga at 2.81 Å and 2 Zr at 2.82 Å [cuboctahedron]", "Ga": "12 Pt (4 at 2.73, 4 at 2.80 and 4 at 2.81 Å) [cuboctahedron]"}, "shortest_distances_of_other_pairs_Å": {"Ga–Ga": 3.76, "Zr–Zr": 3.96}, "lowest_mixture_of_other_formulas": [{"formula": "ZrPt6Ga", "space_group": "P4/mmm", "share_of_atoms": 0.667, "formation_energy_eV_per_atom": -0.806, "structure_is_from": "Alexandria"}, {"formula": "Pt3Ga", "space_group": "P4/mbm", "share_of_atoms": 0.333, "formation_energy_eV_per_atom": -0.48, "structure_is_from": "the Materials Project"}], "energy_above_that_mixture_meV_per_atom": 4}, "structure": {"cell": {"a": 3.959, "c": 11.782}, "sites": [["Zr", "1a", 0, 0, 0], ["Pt", "1c", 0.5, 0.5, 0], ["Pt", "2e", 0, 0.5, 0.5], ["Pt", "2h", 0.5, 0.5, 0.3358], ["Pt", "4i", 0, 0.5, 0.171], ["Ga", "2g", 0, 0, 0.3403]], "relaxed_in": "r²SCAN", "before_relaxation": {"source": "a calculated one from the Alexandria database", "space_group": "P4/mmm", "cell": {"a": 3.993, "c": 11.885}, "sites": [["Zr", "1a", 0, 0, 0], ["Pt", "1c", 0.5, 0.5, 0], ["Pt", "2e", 0, 0.5, 0.5], ["Pt", "2h", 0.5, 0.5, 0.3358], ["Pt", "4i", 0, 0.5, 0.1708], ["Ga", "2g", 0, 0, 0.3395]]}}, "notes_on_the_results": {"notes": ["The relaxed crystal is itself among the listed phases, one from Alexandria.", "No lower state came from starting with parallel spins."]}, "run_times": {"relaxation_and_ground_state": ["The learned potential PET-MAD, first guess at the structure, which DFT may not use (12 atoms): 14 s on 4 vCPUs (AMD EPYC).", "Our DFT code, r²SCAN single point, 5 runs (12 atoms): from 16 s (243 k-points, light settings) to 37 s (486 k-points) on 4 vCPUs (Intel Xeon), summing to 2.2 min.", "Our DFT code, r²SCAN relaxation (12 atoms, 196 k-points, 4 steps): 8 s on 16 vCPUs (AMD EPYC).", "Our DFT code, r²SCAN single point with band energies (12 atoms, 256 k-points, bands at 126 k-points): 9 s on 16 vCPUs (AMD EPYC).", "Our DFT code, r²SCAN single point with density of states (12 atoms, 128 k-points, 1,024-point k-mesh for the density of states): 10 s on 16 vCPUs (AMD EPYC).", "Our DFT code, r²SCAN+SOC single point with density of states (12 atoms, 128 k-points, 1,024-point k-mesh for the density of states): 23 s on 16 vCPUs (AMD EPYC).", "Together these used 23 vCPU-minutes."]}}